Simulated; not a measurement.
{"material": "Ag(111) on Nb₂C(01−11) (anti-CdI₂ structure)", "family": "metal films on conducting carbides and nitrides", "design": {"metal": "Ag(111)", "substrate": "Nb2C(01-11)"}, "interface": "Ag(111) on Nb₂C(01−11) (anti-CdI₂ structure)", "metal_structure": "fcc", "model": "A clean film on a clean face, at 0 K. It is strained to a common cell with at least six of its atoms to a layer, and never to a smaller one or a multiple of that, even where the two lattices match, so it usually meets the face at many different sites. The work of adhesion is the work to part them, or twice the metal's surface energy if that is less. The contact angle follows from it by the Young–Dupré equation.", "method": "r²SCAN+rVV10 with PAW at 450 eV, in the DFT code. The learned potential PET-MAD searched for the face's reconstruction and the film's placing, and DFT relaxed the lowest that it found, with the ceramic's lower half held and the film's outer layers rigid. There is no dipole correction. Each material's crystal and surface energy, and an insulator's band edges, were calculated once beforehand, and aren't among this design's timed runs.", "check_against_measurements": {"summary": "The work of adhesion was compared with published wetting, mostly read at second hand (Samsonov 1980, Xiao 1996, Nicholas 1998, Frage 2002, and others). Nearly all is of liquid drops, whose works were divided by 0.78, the median ratio of the liquids' measured tensions to the calculated surface energies. Only six pairs on these crystals were scored, too few for a verdict. Changes between Ag, Cu, Co and Ni on TiN were 0.89 J/m² off, against 1.68 for predicting none. The one change of substrate was 2.7 J/m² off, against a single doubtful angle for Co on ZrN, so the least change is supported only for a change of metal. On TiN and TiC, Ag, Cu, Co and Sn came out 0.5 to 1.2 J/m² too high. Pairs that reacted in the laboratory or were disputed were left out, though some are allowed here, such as Co on TiC. The angle was not scored, and the height is unchecked. Those six are all on the rock salt structure. Two that were found later, Cu on Mo₂C and Ag on Ti₂SnC, were missed by 0.1 and 0.2 J/m². The second was calculated to wet fully, so its value is just twice silver's surface energy. The other structures are unchecked, as are films of Sb, Bi and compounds.", "properties": {"work of adhesion": {"bar": "missed, with an error in a change of 1.30 J/m² where at most 0.45 was allowed, on 4 independent changes where 8 were needed", "least_change_taken_as_resolved": "1.5 J/m²"}}}, "work_of_adhesion_J_per_m2": 2.42, "work_to_part_J_per_m2": 2.42, "work_to_part_before_sides_relax_J_per_m2": 2.6, "work_to_part_by_PET_MAD_J_per_m2": 2.03, "given_back_as_sides_relax_J_per_m2": {"film": 0.11, "ceramic": 0.06}, "contact_angle_degrees": 17, "metal_surface_energy_J_per_m2": 1.24, "ceramic_surface_energy_mean_of_both_faces_J_per_m2": 2.74, "first_layer_above_highest_ceramic_atom_angstrom": 2.36, "first_layer_to_nearest_ceramic_atom": {"Ag–Nb": {"least_angstrom": 2.76, "mean_angstrom": 2.91, "film_atoms": 15, "film_atoms_near_the_least": 15, "near_means_within_angstrom": 0.35}, "Ag–C": {"least_angstrom": 2.46, "mean_angstrom": 3.09, "film_atoms": 15, "film_atoms_near_the_least": 4, "near_means_within_angstrom": 0.35}}, "in_the_top_angstrom_of_a_cell_of_the_bare_face": "1 C and 2 Nb", "area_angstrom2": 106.2, "film_principal_strains": [0.0213, -0.036], "angle_as_laid_between_film_shortest_in_plane_bond_and_face_shortest_repeat_degrees": 7.6, "k_mesh": [4, 2, 1], "crystals": ["Nb₂C is indexed in P-3m1, with a = 3.127 Å, c = 4.972 Å, as DFT relaxed it. It started from the Materials Project's entry mp-2318, which PET-MAD relaxed first."], "structure_relaxed_by_PET_MAD": {"cell_angstrom": [[-4.69, 5.661, 0.0], [-9.381, -11.323, 0.0], [0.0, 0.0, 27.972]], "elements": ["Nb", "Nb", "Nb", "Nb", "Nb", "Nb", "C", "C", "C", "C", "C", "C", "Nb", "Nb", "Nb", "Nb", "Nb", "Nb", "Nb", "Nb", "Nb", "Nb", "Nb", "Nb", "C", "C", "C", "C", "C", "C", "Nb", "Nb", "Nb", "Nb", "Nb", "Nb", "Nb", "Nb", "Nb", "Nb", "Nb", "Nb", "C", "C", "C", "C", "C", "C", "Nb", "Nb", "Nb", "Nb", "Nb", "Nb", "Nb", "Nb", "Nb", "Nb", "Nb", "Nb", "C", "C", "C", "C", "C", "C", "Nb", "Nb", "Nb", "Nb", "Nb", "Nb", "Ag", "Ag", "Ag", "Ag", "Ag", "Ag", "Ag", "Ag", "Ag", "Ag", "Ag", "Ag", "Ag", "Ag", "Ag", "Ag", "Ag", "Ag", "Ag", "Ag", "Ag", "Ag", "Ag", "Ag", "Ag", "Ag", "Ag", "Ag", "Ag", "Ag", "Ag", "Ag", "Ag", "Ag", "Ag", "Ag", "Ag", "Ag", "Ag", "Ag", "Ag", "Ag", "Ag", "Ag", "Ag", "Ag", "Ag", "Ag", "Ag", "Ag", "Ag", "Ag", "Ag", "Ag", "Ag", "Ag", "Ag", "Ag", "Ag", "Ag"], "positions_angstrom": [[-9.381, -4.595, 5.521], [-6.254, -4.595, 5.521], [-7.818, 1.067, 5.521], [-4.691, 1.067, 5.521], [-1.564, 1.067, 5.521], [-12.508, -4.595, 5.521], [-10.945, -3.123, 5.5], [-7.818, -3.123, 5.5], [-4.691, -3.123, 5.5], [-6.254, 2.538, 5.5], [-3.127, 2.538, 5.5], [-9.381, -8.785, 5.5], [-9.38, -1.643, 5.826], [-6.254, -1.643, 5.826], [-3.127, -1.643, 5.826], [-4.69, 4.019, 5.826], [-10.944, -7.304, 5.826], [-7.817, -7.304, 5.826], [-10.944, -3.311, 7.8], [-7.817, -3.311, 7.8], [-4.69, -3.311, 7.8], [-6.254, 2.35, 7.8], [-3.126, 2.35, 7.8], [-9.38, -8.972, 7.8], [-9.381, -1.775, 7.972], [-6.254, -1.775, 7.972], [-3.127, -1.775, 7.972], [-4.69, 3.886, 7.972], [-10.944, -7.437, 7.972], [-7.817, -7.437, 7.972], [-6.254, -5.909, 8.168], [-7.817, -0.248, 8.168], [-4.69, -0.248, 8.168], [-1.564, -0.248, 8.168], [-12.508, -5.909, 8.168], [-9.381, -5.909, 8.168], [-9.382, -2.002, 10.172], [-6.251, -2.005, 10.168], [-3.124, -2.0, 10.169], [-4.692, 3.667, 10.177], [-10.949, -7.653, 10.178], [-7.82, -7.656, 10.175], [-6.254, -6.138, 10.382], [-7.815, -0.481, 10.376], [-4.693, -0.475, 10.372], [-1.572, -0.466, 10.374], [-12.516, -6.125, 10.38], [-9.386, -6.13, 10.384], [-10.951, -4.607, 10.483], [-7.815, -4.616, 10.488], [-4.685, -4.619, 10.487], [-6.257, 1.048, 10.488], [-3.14, 1.056, 10.483], [-9.395, -10.264, 10.477], [-6.26, -6.298, 12.553], [-7.809, -0.652, 12.534], [-4.682, -0.639, 12.522], [-1.57, -0.614, 12.531], [-12.532, -6.255, 12.548], [-9.405, -6.272, 12.557], [-10.956, -4.762, 12.709], [-7.816, -4.796, 12.715], [-4.687, -4.811, 12.712], [-6.263, 0.865, 12.713], [-3.151, 0.897, 12.706], [-9.404, -10.407, 12.702], [-9.374, -3.322, 12.85], [-6.259, -3.338, 12.859], [-3.157, -3.333, 12.867], [-4.731, 2.353, 12.882], [-10.974, -8.959, 12.856], [-7.822, -8.956, 12.84], [-18.984, -8.262, 15.286], [-21.854, -7.94, 15.21], [-17.107, -6.198, 15.136], [-20.047, -5.696, 15.151], [-18.219, -10.946, 15.22], [-15.135, -4.109, 15.514], [-17.934, -3.628, 15.522], [-16.09, -8.736, 15.424], [-13.352, -1.769, 15.196], [-16.109, -1.458, 15.162], [-14.207, -6.701, 15.128], [-11.623, 0.664, 15.325], [-14.357, 0.912, 15.412], [-12.388, -4.469, 15.471], [-10.591, -2.034, 15.198], [-17.688, -9.451, 17.694], [-20.483, -9.071, 17.674], [-15.762, -7.177, 17.714], [-18.598, -6.791, 17.668], [-21.427, -6.424, 17.638], [-13.876, -4.983, 17.81], [-16.71, -4.594, 17.803], [-19.56, -4.191, 17.751], [-12.005, -2.688, 17.689], [-14.816, -2.314, 17.7], [-17.63, -1.916, 17.72], [-10.165, -0.414, 17.66], [-12.964, -0.068, 17.722], [-15.761, 0.294, 17.777], [-13.896, 2.614, 17.678], [-16.334, -10.521, 20.119], [-19.148, -10.143, 20.119], [-14.458, -8.256, 20.119], [-17.272, -7.879, 20.119], [-20.086, -7.501, 20.119], [-12.582, -5.992, 20.119], [-15.396, -5.614, 20.119], [-18.21, -5.237, 20.119], [-10.705, -3.727, 20.119], [-13.52, -3.35, 20.119], [-16.334, -2.972, 20.119], [-8.829, -1.463, 20.119], [-11.644, -1.085, 20.119], [-14.458, -0.708, 20.119], [-12.582, 1.557, 20.119], [-18.836, -8.508, 22.472], [-21.65, -8.13, 22.472], [-16.959, -6.243, 22.472], [-19.774, -5.866, 22.472], [-17.897, -11.15, 22.472], [-15.083, -3.979, 22.472], [-17.897, -3.601, 22.472], [-16.021, -8.885, 22.472], [-13.207, -1.714, 22.472], [-16.021, -1.337, 22.472], [-14.145, -6.621, 22.472], [-11.331, 0.55, 22.472], [-14.145, 0.928, 22.472], [-12.269, -4.356, 22.472], [-10.393, -2.092, 22.472]]}, "structure_relaxed_by_DFT": {"cell_angstrom": [[-4.69, 5.661, 0.0], [-9.381, -11.323, 0.0], [0.0, 0.0, 27.972]], "elements": ["Nb", "Nb", "Nb", "Nb", "Nb", "Nb", "C", "C", "C", "C", "C", "C", "Nb", "Nb", "Nb", "Nb", "Nb", "Nb", "Nb", "Nb", "Nb", "Nb", "Nb", "Nb", "C", "C", "C", "C", "C", "C", "Nb", "Nb", "Nb", "Nb", "Nb", "Nb", "Nb", "Nb", "Nb", "Nb", "Nb", "Nb", "C", "C", "C", "C", "C", "C", "Nb", "Nb", "Nb", "Nb", "Nb", "Nb", "Nb", "Nb", "Nb", "Nb", "Nb", "Nb", "C", "C", "C", "C", "C", "C", "Nb", "Nb", "Nb", "Nb", "Nb", "Nb", "Ag", "Ag", "Ag", "Ag", "Ag", "Ag", "Ag", "Ag", "Ag", "Ag", "Ag", "Ag", "Ag", "Ag", "Ag", "Ag", "Ag", "Ag", "Ag", "Ag", "Ag", "Ag", "Ag", "Ag", "Ag", "Ag", "Ag", "Ag", "Ag", "Ag", "Ag", "Ag", "Ag", "Ag", "Ag", "Ag", "Ag", "Ag", "Ag", "Ag", "Ag", "Ag", "Ag", "Ag", "Ag", "Ag", "Ag", "Ag", "Ag", "Ag", "Ag", "Ag", "Ag", "Ag", "Ag", "Ag", "Ag", "Ag", "Ag", "Ag"], "positions_angstrom": [[-9.381, -4.595, 5.521], [-6.254, -4.595, 5.521], [-7.818, 1.067, 5.521], [-4.691, 1.067, 5.521], [-1.564, 1.067, 5.521], [-12.508, -4.595, 5.521], [-10.945, -3.123, 5.5], [-7.818, -3.123, 5.5], [-4.691, -3.123, 5.5], [-6.254, 2.538, 5.5], [-3.127, 2.538, 5.5], [-9.381, -8.785, 5.5], [-9.38, -1.643, 5.826], [-6.254, -1.643, 5.826], [-3.127, -1.643, 5.826], [-4.69, 4.019, 5.826], [-10.944, -7.304, 5.826], [-7.817, -7.304, 5.826], [-10.944, -3.311, 7.8], [-7.817, -3.311, 7.8], [-4.69, -3.311, 7.8], [-6.254, 2.35, 7.8], [-3.126, 2.35, 7.8], [-9.38, -8.972, 7.8], [-9.381, -1.775, 7.972], [-6.254, -1.775, 7.972], [-3.127, -1.775, 7.972], [-4.69, 3.886, 7.972], [-10.944, -7.437, 7.972], [-7.817, -7.437, 7.972], [-6.254, -5.909, 8.168], [-7.817, -0.248, 8.168], [-4.69, -0.248, 8.168], [-1.564, -0.248, 8.168], [-12.508, -5.909, 8.168], [-9.381, -5.909, 8.168], [-9.379, -1.982, 10.161], [-6.248, -1.986, 10.159], [-3.121, -1.983, 10.162], [-4.688, 3.685, 10.167], [-10.948, -7.633, 10.168], [-7.82, -7.636, 10.167], [-6.252, -6.11, 10.364], [-7.813, -0.451, 10.358], [-4.689, -0.446, 10.356], [-1.566, -0.437, 10.354], [-12.512, -6.096, 10.36], [-9.383, -6.103, 10.365], [-10.945, -4.571, 10.497], [-7.815, -4.582, 10.502], [-4.686, -4.586, 10.505], [-6.253, 1.08, 10.506], [-3.133, 1.091, 10.498], [-9.386, -10.226, 10.491], [-6.258, -6.252, 12.533], [-7.799, -0.604, 12.514], [-4.672, -0.594, 12.509], [-1.564, -0.559, 12.509], [-12.531, -6.203, 12.53], [-9.409, -6.226, 12.542], [-10.949, -4.727, 12.73], [-7.81, -4.766, 12.743], [-4.679, -4.781, 12.747], [-6.258, 0.895, 12.744], [-3.15, 0.933, 12.73], [-9.4, -10.364, 12.719], [-9.365, -3.278, 12.854], [-6.259, -3.292, 12.858], [-3.159, -3.284, 12.874], [-4.74, 2.39, 12.885], [-10.975, -8.919, 12.859], [-7.811, -8.919, 12.854], [-19.025, -8.169, 15.22], [-21.906, -7.859, 15.132], [-17.108, -6.161, 15.114], [-20.102, -5.623, 15.112], [-18.322, -10.88, 15.134], [-15.14, -4.092, 15.475], [-17.933, -3.606, 15.476], [-16.113, -8.685, 15.387], [-13.389, -1.741, 15.159], [-16.12, -1.436, 15.122], [-14.209, -6.699, 15.076], [-11.723, 0.711, 15.254], [-14.429, 0.944, 15.372], [-12.424, -4.446, 15.451], [-10.645, -1.99, 15.139], [-17.703, -9.446, 17.599], [-20.49, -9.057, 17.574], [-15.765, -7.171, 17.657], [-18.61, -6.784, 17.614], [-21.448, -6.415, 17.56], [-13.893, -4.99, 17.742], [-16.723, -4.595, 17.728], [-19.572, -4.188, 17.67], [-12.009, -2.681, 17.63], [-14.82, -2.312, 17.642], [-17.632, -1.912, 17.651], [-10.188, -0.403, 17.57], [-12.983, -0.061, 17.649], [-15.776, 0.293, 17.717], [-13.898, 2.627, 17.598], [-16.324, -10.529, 20.014], [-19.138, -10.152, 20.014], [-14.448, -8.265, 20.014], [-17.262, -7.887, 20.014], [-20.076, -7.51, 20.014], [-12.572, -6.0, 20.014], [-15.386, -5.623, 20.014], [-18.2, -5.245, 20.014], [-10.696, -3.736, 20.014], [-13.51, -3.358, 20.014], [-16.324, -2.981, 20.014], [-8.82, -1.471, 20.014], [-11.634, -1.094, 20.014], [-14.448, -0.716, 20.014], [-12.572, 1.548, 20.014], [-18.826, -8.516, 22.367], [-21.64, -8.139, 22.367], [-16.95, -6.252, 22.367], [-19.764, -5.874, 22.367], [-17.888, -11.158, 22.367], [-15.074, -3.987, 22.367], [-17.888, -3.61, 22.367], [-16.012, -8.894, 22.367], [-13.197, -1.723, 22.367], [-16.012, -1.345, 22.367], [-14.135, -6.629, 22.367], [-11.321, 0.542, 22.367], [-14.135, 0.919, 22.367], [-12.259, -4.365, 22.367], [-10.383, -2.1, 22.367]]}, "run_times": ["search of a film's placings with PET-MAD (132 atoms): 103 s on 16 vCPUs (AMD EPYC).", "r²SCAN+rVV10 relaxation of a slab, 5 runs (60 to 132 atoms): 35 to 889 s each on 16 vCPUs (AMD EPYC, Intel Xeon)."]}